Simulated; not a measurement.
{"formula": "BaTe", "space_group": "P6_3/mmc", "property": "self-trapping of a carrier as a small polaron", "of": {"carrier": "hole"}, "method": {"name": "r²SCAN+rVV10 supercell at one k-point, searched from several distortions in PBEsol, with the carrier's self-interaction avoided by taking its energy from an orbital of the distorted, neutral cell and its forces from a run with a twentieth of it, and corrected for the cell's size", "program": "VASP 6.6.1, with our DFT code for the permittivities, and pydefect 0.10.1 for the correction", "known_error": "In 34 cases in oxides and halides, of which only three were free holes, it agreed with measurement on whether a carrier traps itself."}, "notes": ["A starting distortion around a single atom was calculated for Te, and for no other element.", "The values leave out spin–orbit coupling.", "The remaining notes are on the crystal's structure and ground state.", "The gap in r²SCAN+rVV10 is typically 20 to 30% too narrow, by our tests."], "values": {"trapping_energy_eV": 0.0}, "structure": {"cell": {"a": 4.803, "c": 8.586}, "sites": [["Ba", "2c", "1/3", "2/3", 0.25], ["Te", "2a", 0, 0, 0]], "relaxed_in": "r²SCAN+rVV10", "starting_structure": "a calculated one from the Alexandria database"}, "ground_state": {"method": "r²SCAN+rVV10", "program": "our DFT code", "energy_above_hull_meV_per_atom": 79, "magnetic_order": "none"}, "notes_on_the_results": {"notes": ["The supercell has 48 atoms, and its images lie 9.6 Å apart. In that cell, at one mean-value k-point, away from Γ, VASP relaxed two starting distortions with PBEsol, and then with r²SCAN+rVV10 the two lowest that stayed localised. In r²SCAN+rVV10, at that k-point, the undistorted cell's highest filled orbital is 90% on Te and 10% on Ba, counting only what lies within spheres about the atoms. The hole's level is the energy of the highest filled orbital of the distorted, neutral cell.", "A localised hole is only metastable, and costs 0.25 eV more than a free one at the valence-band top. So the trapping energy is given as 0. Its level lies 0.08 eV above that edge, and the distortion costs 0.33 eV.", "The carrier is shared by two Te, which close from 4.29 to 3.98 Å and hold 33% of its orbital each.", "These energies already include pydefect's correction for the cell's small size, mostly for the ions' polarisation beyond it. It lowers the hole's energy by 0.06 eV and deepens its level by 0.11 eV, but those parts depend on the supercell, and only the totals belong to the crystal. The correction uses a high-frequency permittivity of 5.1 to 6.2 by axis, and a static permittivity of 9.3 to 13.2 by axis.", "The remaining notes are on the crystal's structure and ground state.", "The crystal lies 79 meV per atom above another structure of this formula, a measured one (COD 9008602) in space group Fm-3m."]}, "run_times": {"this_property": ["Our DFT code, r²SCAN single point, 2 runs (4 atoms): 4 s (75 k-points) and 5 s (320 k-points) on 4 vCPUs (AMD EPYC).", "Our DFT code, r²SCAN single point with band energies, 2 runs (4 atoms, 75 k-points): 5 s (bands at 19 k-points) and 7 s (bands at 56 k-points) on 4 vCPUs (AMD EPYC).", "Our DFT code, r²SCAN DFPT Γ-point phonons, permittivity and Born charges with their ground state (4 atoms, 144 k-points, 405-point k-mesh for the density and further k-points of its own for the field's response): 99 s on 4 vCPUs (Intel Xeon).", "pydefect, finite-size charge corrections, 4 runs: 3 to 11 s each on 4 vCPUs (AMD EPYC), summing to 27 s."]}}